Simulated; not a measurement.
{"formula": "Zr3IrS", "space_group": "Cmcm", "property": "surface energy and work function", "of": {"face": "(1 0 0)", "termination": "Zr3IrS, with Zr3IrS at 1.76 Å beneath it as cut"}, "method": {"name": "r²SCAN on a slab", "program": "dft", "known_error": "In our r²SCAN tests, work functions were 0.2 eV too low on average and up to 0.7 (37 faces of 16 crystals), and five elements' mean surface energies within 21% of measurement; compounds' are untested."}, "notes": ["The surface stress is rough: in our test on one face of a metal, it went from 0.8 to 1.9 N/m with the mesh and the thickness.", "The cut breaks 28.5 Zr–Zr (3.27 to 3.62 Å), 10.7 Zr–Ir (2.70 to 2.73 Å) and 7.1 Zr–S (2.60 Å) bonds per nm², for the two new faces together.", "The slab is bare and stoichiometric. A learned potential (PET-OMat) chose its cut and starting positions, from which r²SCAN relaxed it. A reconstruction may have been missed, and no other thickness was tried.", "The values leave out spin–orbit coupling."], "structure": {"cell": {"a": 3.52, "b": 11.934, "c": 9.412}, "sites": [["Zr", "4c", 0, 0.0744, 0.25], ["Zr", "8f", 0, 0.3502, 0.0728], ["Ir", "4c", 0, 0.7457, 0.25], ["S", "4a", 0, 0, 0]], "relaxed_in": "r²SCAN", "starting_structure": "a calculated one from the Open Quantum Materials Database", "slab": {"atoms": 60, "thickness_A": 10.6, "surface_cell": {"a": 9.41, "b": 11.93, "gamma": 90.0}}}, "values": {"surface_energy_J_per_m2": 1.92, "work_function_eV": 3.42, "tensile_surface_stress_averaged_over_directions_N_per_m": 1.6, "outer_atoms_move_out_from_slab_middle_A": {"Zr": {"least": -0.27, "greatest": -0.16}, "Ir": -0.04, "S": 0.19}}, "ground_state": {"method": "r²SCAN", "program": "dft", "energy_above_hull_meV_per_atom": 10, "magnetic_order": "none"}, "run_times": {"this_property": ["The learned potential PET-OMat, first guess at the structure, which DFT may not use (10 atoms): 11 s on 4 vCPUs (AMD EPYC).", "The learned potential PET-OMat, screening and relaxations of candidate slabs, 4 runs (at most 112 atoms): from 24 s (1 face) to 2.8 min (13 faces) on 16 vCPUs, summing to 4.5 min.", "r²SCAN relaxation in a fixed cell (40 atoms, 20 k-points, cell with vacuum, 7 steps): 6 s on one H100 GPU.", "r²SCAN relaxation in a fixed cell, 3 runs (cell with vacuum, 7 steps): from 61 s (40 atoms, 36 k-points) to 95 s (60 atoms, 16 k-points) on 16 vCPUs, summing to 4.1 min.", "r²SCAN single point, 6 runs: from 17 s (10 atoms, 1,008 k-points) to 85 s (20 atoms, 144 k-points, cell with vacuum) on 16 vCPUs (Intel Xeon), summing to 5.8 min.", "r²SCAN single point, 2 runs: 52 s (10 atoms, 1,050 k-points) and 1.9 min (20 atoms, 504 k-points) on 4 vCPUs (AMD EPYC 9R45).", "Together these used 4.0 vCPU-hours and 6 s of an H100.", "These runs were for 4 cuts of its faces together."]}}